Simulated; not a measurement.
{"formula": "C8H8O4Zn", "space_group": "P-1", "property": "Seebeck coefficient against doping and temperature", "of": {"carriers": "electrons"}, "method": {"name": "Boltzmann equation at a constant relaxation time, on HSE06's bands with spin–orbit coupling, as our own script fitted them to its levels and r²SCAN's", "program": "The DFT code and BoltzTraP2 26.3.1", "known_error": "In our only tests with gaps over 1 eV in r²SCAN, on three oxides and TiCoSb, whose gaps reach 2.2 eV, it fell short of all 14 measured coefficients, typically by a third. Our checks add no k-points between the lines that a note describes, so a value can occasionally be off by several times what they show, above all where many bands cross near an edge, as in a supercell."}, "notes": ["Each mass is that of one parabolic band with as many electrons and the same conductivity or Seebeck coefficient.", "While one sign of carrier conducts, the coefficient depends on how the relaxation time changes with energy, and not on its length. The second set of values has scattering in proportion to the density of states, which in doped crystals missed measurements by more, nearly always falling short, and sometimes had the wrong sign.", "The highest power factor is sought among the dopings of 10¹⁷ to 10²¹ per cm³ that give the coefficient the carriers' own sign, and leave the Fermi level within 0.5 eV of the gap.", "Doping only moves the Fermi level in the static crystal's bands, which is crude at 10²¹ per cm³. Phonon drag and polarons are left out, and whether the crystal can be so doped or so heated isn't calculated.", "The remaining notes are on the crystal's structure and ground state.", "The gap in r²SCAN+rVV10 is typically 20 to 30% too narrow, by our tests."], "caution": "Some of these results are doubtful; see the notes after them.", "structure": {"cell": {"a": 4.835, "b": 6.562, "c": 12.778, "alpha": 98.78, "beta": 101, "gamma": 94}, "sites": [["Zn", "2i", 0.2371, 0.3123, 0.4198], ["H", "2i", 0.0391, 0.103, 0.6959], ["H", "2i", 0.0447, 0.8905, 0.8324], ["H", "2i", 0.1097, 0.1598, 0.9972], ["H", "2i", 0.1678, 0.5103, 0.7668], ["H", "2i", 0.1996, 0.5136, 0.9742], ["H", "2i", 0.4127, 0.9384, 0.8785], ["H", "2i", 0.3402, 0.7543, 0.2013], ["H", "2i", 0.5084, 0.5789, 0.8474], ["C", "2i", 0.184, 0.1924, 0.9257], ["C", "2i", 0.2234, 0.0101, 0.8455], ["C", "2i", 0.2341, 0.3887, 0.9132], ["C", "2i", 0.2489, 0.0736, 0.7364], ["C", "2i", 0.3395, 0.4512, 0.8192], ["C", "2i", 0.3469, 0.8969, 0.6665], ["C", "2i", 0.4516, 0.27, 0.7541], ["C", "2i", 0.4895, 0.3348, 0.6489], ["O", "2i", 0.1786, 0.7427, 0.6155], ["O", "2i", 0.2954, 0.2711, 0.567], ["O", "2i", 0.2929, 0.5448, 0.3482], ["O", "2i", 0.3914, 0.0918, 0.3346]], "relaxed_in": "r²SCAN+rVV10", "starting_structure": "a measured one from the Crystallography Open Database"}, "values": {"net_doping_per_cm3": [1e+18, 1e+19, 1e+20, 1e+21], "seebeck_coefficient_microvolt_per_K": {"300 K": [-551, -354, -164, -23], "600 K": [-620, -422, -225, -43], "900 K": [-655, -457, -259, -68]}, "seebeck_coefficient_with_scattering_by_density_of_states_microvolt_per_K": {"300 K": [-516, -320, -143, -6], "600 K": [-596, -398, -204, -15], "900 K": [-631, -433, -235, -34]}, "seebeck_coefficient_by_axis_microvolt_per_K": {"best conducting": {"300 K": [-558, -361, -170, -28], "600 K": [-626, -428, -231, -50], "900 K": [-661, -462, -264, -71]}, "second": {"300 K": [-556, -358, -167, -16], "600 K": [-620, -422, -224, -31], "900 K": [-651, -452, -254, -54]}, "third": {"300 K": [-490, -292, -97, -1], "600 K": [-554, -355, -159, null], "900 K": [-620, -423, -232, -166]}}, "conductivity_over_relaxation_time_1e18_per_ohm_m_s": {"300 K": [0.017, 0.17, 1.6, 12], "600 K": [0.015, 0.15, 1.5, 11], "900 K": [0.013, 0.13, 1.2, 8.7]}, "conductivity_over_relaxation_time_by_axis_1e18_per_ohm_m_s": {"best conducting": {"300 K": [0.027, 0.27, 2.6, 21], "600 K": [0.025, 0.25, 2.5, 19], "900 K": [0.022, 0.22, 2.1, 16]}, "second": {"300 K": [0.02, 0.2, 1.9, 14], "600 K": [0.018, 0.18, 1.7, 12], "900 K": [0.015, 0.15, 1.5, 9.6]}, "third": {"300 K": [0.0044, 0.042, 0.3, 0.48], "600 K": [0.0023, 0.022, 0.18, 0.58], "900 K": [0.0015, 0.015, 0.13, 0.73]}}, "fermi_level_above_the_conduction_band_bottom_eV": {"300 K": [-0.1, -0.04, 0.03, 0.24], "600 K": [-0.26, -0.14, -0.01, 0.22], "900 K": [-0.44, -0.26, -0.07, 0.19]}, "conductivity_mass_in_electron_masses": {"300 K": [1.7, 1.7, 1.7, 2.4], "600 K": [1.9, 1.9, 1.9, 2.7], "900 K": [2.2, 2.2, 2.3, 3.2]}, "seebeck_mass_in_electron_masses": {"300 K": [1.6, 1.6, 1.5, 0.76], "600 K": [1.3, 1.3, 1.3, 0.73], "900 K": [1.2, 1.2, 1.1, 0.77]}, "highest_power_factor_over_relaxation_time_1e10_W_per_m_K2_s": {"300 K": 4.4, "600 K": 8.0, "900 K": 9.7}, "doping_at_that_power_factor_per_cm3": {"300 K": 1e+20, "600 K": 2e+20, "900 K": 2e+20}, "seebeck_coefficient_at_that_power_factor_microvolt_per_K": {"300 K": -161, "600 K": -174, "900 K": -184}, "gap_of_these_bands_eV": 5.64}, "ground_state": {"method": "r²SCAN+rVV10", "program": "dft", "energy_above_hull_meV_per_atom": 151, "magnetic_order": "none"}, "notes_on_the_results": {"notes": ["The bands are r²SCAN's, corrected by a fit to HSE06's own levels at 37 k-points. Near the edges the fit misses a point that is left out of it by about 2 meV, on average.", "The bands have a gap of 5.64 eV, against a gap of 4.72 eV in r²SCAN with spin–orbit coupling.", "The sums count the calculated bands' states within 1.2 eV of the band edges, with BoltzTraP2's limit on the Fermi function's argument (fd._FD_XMAX) set to 60. For the second set, our script finds the mean squared velocity at each energy in bins of 0.005 meV, on up to eight randomly shifted k-meshes.", "BoltzTraP2 interpolated the bands from 357 k-points that symmetry leaves distinct, and misses further points near the edges by about 1 meV. The crystal's lattice planes lie up to 12.4 Å apart, so each k-point near a band edge was put on a line of 12 across the zone, at right angles to those planes. As a check, the sums were repeated with lines of half as many, and with a Fourier series that is smoother from one line to the next, each time with other random shifts. That changes the given tables of Seebeck coefficients and conductivities by 5% or less, with a coefficient's size taken as at least 86 μV/K and at most 500. Any that it changes by over 5%, or doesn't give, is null, as is an axis's coefficient wherever its conductivity is. So is any mass or power factor that rests on one, or itself changes by over 10%, or whose best doping isn't settled.", "The values without an axis are for grains of all orientations side by side. In so low a symmetry the axes are the conductivity's principal ones, which are found anew at each doping and temperature. It can conduct under 5% as well along the third as it does at best, so the coefficient there is of little use.", "The remaining notes are on the crystal's structure and ground state.", "Its volume ends 7% smaller than in the measured structure from which it began. The calculation leaves out thermal and zero-point expansion."]}, "run_times": {"this_property": ["r²SCAN single point, 2 runs (42 atoms): 10 s (30 k-points) and 18 s (120 k-points) on 16 vCPUs (AMD EPYC).", "r²SCAN single point with band energies, 2 runs (42 atoms, 30 k-points): 13 s (bands at 7 k-points) and 32 s (bands at 132 k-points) on 16 vCPUs (AMD EPYC).", "r²SCAN+SOC single point with band energies, 3 runs (42 atoms, 30 k-points): from 14 s (bands at 7 k-points) to 46 s (bands at 88 k-points) on 16 vCPUs, summing to 1.7 min.", "Gaussian-process model of a hybrid's correction to the bands, 3 runs: 1 to 2 s each on 4 vCPUs (AMD EPYC), summing to 4 s.", "HSE06+SOC single point with band energies, 3 runs (42 atoms, 12 k-points, light settings): from 46 s (bands at 9 k-points) to 2.1 min (bands at 12 k-points) on 32 vCPUs, summing to 4.9 min.", "r²SCAN+SOC single point with band energies, 3 runs (42 atoms, 30 k-points): from 2.3 min to 3.5 min (both of those: bands at 79 k-points) on 16 vCPUs (Intel Xeon), summing to 8.3 min.", "BoltzTraP2, band interpolation and Boltzmann transport, 3 runs (42 atoms, 14 bands): from 18 s (180 irreducible k-points) to 25 s (357 irreducible k-points) on 4 vCPUs (AMD EPYC), summing to 65 s.", "Together these used 5.7 vCPU-hours."]}}